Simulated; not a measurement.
{"formula": "Zn2GeSiN4", "space_group": "P2_1", "property": "large polarons", "method": {"name": "r²SCAN, by Fröhlich's model and Feynman's solution of it, from the band masses, the Born charges and the vibrations at Γ", "program": "dft", "known_error": "In our tests on six simple semiconductors and halides, the electrons' coupling lay within 20% of the value that follows from measurements in five (listed by Devreese, arXiv:cond-mat/0004497) and was half of it in CuCl (whose measured phonon we took from memory), and holes, edges of d or f bands and compounds of Pb, Bi or Po weren't tested."}, "notes": ["Masses are in electron masses, at the polar phonons' energy from each band edge, and α is the Fröhlich coupling. The model leaves out short-range forces, which can trap a carrier whatever its α.", "Here k is in the reciprocal vectors of the cell that is given.", "The remaining notes are on the crystal's structure and ground state.", "The gap in r²SCAN is typically 20 to 30% too narrow, by our tests."], "values": {"electron_frohlich_coupling": 0.613, "electron_polaron_binding_meV": 54, "electron_polaron_mass_m_e": 0.31, "hole_frohlich_coupling": null, "hole_polaron_binding_meV": null, "hole_polaron_mass_m_e": null, "mean_longitudinal_polar_phonon_meV": 88}, "structure": {"cell": {"a": 5.343, "b": 5.098, "c": 6.342, "beta": 90.25}, "sites": [["Zn", "2a", 0.0787, 0, 0.3721], ["Zn", "2a", 0.4106, 0.5009, 0.8788], ["Ge", "2a", 0.4245, 0.503, 0.3704], ["Si", "2a", 0.0742, -0.0011, 0.8786], ["N", "2a", 0.0573, 0.3423, 0.9035], ["N", "2a", 0.091, 0.4007, 0.3482], ["N", "2a", 0.3864, 0.8991, 0.8603], ["N", "2a", 0.4361, 0.8653, 0.3879]], "relaxed_in": "r²SCAN", "starting_structure": "a calculated one from the Materials Project"}, "ground_state": {"method": "r²SCAN", "program": "dft", "energy_above_hull_meV_per_atom": 6, "magnetic_order": "none"}, "notes_on_the_results": {"notes": ["ε∞ is 5.11 and ε₀ is 9.68, and 1/ε∞ − 1/ε₀, as a mean over directions, is 0.0922. The longitudinal polar modes that screen most lie between 48 and 117 meV.", "Electrons, at Γ: the conductivity mass is 0.28, and α uses ⟨√m⟩² = 0.28. Summed over the polar modes, α is 0.61, and with a mean phonon of 88 meV the length √(ħ/2mω) is 12.5 Å. The polaron is bound by 54.4 meV, and its mass is 0.31.", "Holes, at Γ: the conductivity mass is 1.8, and α uses ⟨√m⟩² = 2.2. Summed over the polar modes, α is 1.72, and with a mean phonon of 88 meV the length √(ħ/2mω) is 4.4 Å. That is only a few atomic spacings, so the model's values are rough. The polaron is bound by 155 meV, and its mass is 2.6. With the band's anisotropy, the coupling is taken to add to the polaron's mass as α = 1.92 would in a round band. By direction and band, the masses run from about 1.1 to 6.5 or more, so one mass stands for them only roughly. None of these numbers for the holes counts as a value, since in r²SCAN another valley at a point near k = (0.28, 0, 0.46), or a flat stretch of the band, lies within 0.05 eV of their edge, and the model leaves that out."]}, "run_times": {"this_property": ["r²SCAN DFPT Γ-point phonons, permittivity and Born charges with their ground state (16 atoms, 54 k-points, further k-points of its own for the field's response): 1.7 min on 4 vCPUs (Intel Xeon 6975P-C).", "r²SCAN single point with band energies (16 atoms, 54 k-points, bands at 105 k-points): 11 s on 16 vCPUs (AMD EPYC).", "r²SCAN single point with band energies, 3 runs (16 atoms, 54 k-points): from 21 s (bands at 36 k-points) to 24 s (bands at 50 k-points) on 4 vCPUs (AMD EPYC), summing to 67 s.", "Together these used 14 vCPU-minutes."]}}